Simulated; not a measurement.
{"series": "Core levels after adsorption of CF3COOH on amorphous SiO₂", "what_changes": "how the surface is ended", "about": "These values are gathered from the members' own records, and the series may have further members that aren't given here. A pair of members is compared in the methods that have both. The methods disagree on it if two put it in opposite orders, each by more than any stated margin, and it's otherwise too close to tell if one is within that margin. Signs are counted likewise. A percentage is null where the mean size is within the margin. Agreement between methods doesn't show that they're right.", "quantities": [{"quantity": "F 1s binding energy from the clean face's vacuum level, in eV", "methods_and_checks": ["Plane-wave PAW DFT in VASP 6.6.1, as the difference of total energies with and without a core hole, corrected on a surface for the hole's periodic images. Each functional takes the same structure, which r²SCAN+rVV10 in our DFT code relaxed, mostly from a learned potential's proposal. Each element's binding energies are tied to one measured line, so the functionals' agreement on their size shows little, and it's their changes between members that test them. The runs have a frozen core, and on our test molecules r²SCAN's 2p shifts of Al, Si, P and S were on average 6 to 7% larger than all-electron PySCF's, by up to 0.6 eV, and some metals' were off by as large a share or more. A small shift whose initial- and final-state parts nearly cancel can be off by a larger one. A member with unlike atoms of an element gives the sort that its note names. Unless the quantity names an element, that atom can be of another element from one member to the next, as the one that binds comes first. Outside metals each face has its own zero, its vacuum level, so a change of binding energy between faces includes that of their potentials, and spectra wouldn't show it as it stands. Members can differ in their site and coverage, and their own records have the known errors."], "members": [{"member": "amorphous SiO₂ with 4.1 Si–CH₃ per nm²", "note": "1s of F in CF3COOH (which has no bond to the surface), bonded to C; its sort is unchecked against measurements", "r²SCAN": 693.42, "HSE06": 693.43, "PBEsol": 693.31}, {"member": "amorphous SiO₂ with 4.1 OH per nm²", "note": "1s of F in CF3COOH (which has no bond to the surface), bonded to C; its sort is unchecked against measurements", "r²SCAN": 693.79, "HSE06": 693.83, "PBEsol": 693.7}, {"member": "dried amorphous SiO₂, with strained, exposed Si and 1.4 free OH per nm²", "note": "1s of F in CF3COOH, bonded to C; its sort is unchecked against measurements", "r²SCAN": 695.32, "HSE06": 695.42, "PBEsol": 695.2}], "agreement": {"margin": 0.1, "all methods": {"on_each_member's_sign": {"agree": 3, "disagree": 0}, "on_each_pair's_order": {"agree": 3, "disagree": 0}}, "HSE06 against r²SCAN": {"on_each_member's_sign": {"agree": 3, "disagree": 0}, "on_each_pair's_order": {"agree": 3, "disagree": 0}, "mean_difference": 0.05, "mean_absolute_difference_as_percent_of_the_mean_size": 0.0, "mean_absolute_difference_in_changes_between_members_as_percent_of_their_mean_size": 4.7}, "PBEsol against r²SCAN": {"on_each_member's_sign": {"agree": 3, "disagree": 0}, "on_each_pair's_order": {"agree": 3, "disagree": 0}, "mean_difference": -0.107, "mean_absolute_difference_as_percent_of_the_mean_size": 0.0, "mean_absolute_difference_in_changes_between_members_as_percent_of_their_mean_size": 1.6}}}, {"quantity": "shift from free CF3COOH's F bonded to C, in eV", "methods_and_checks": ["Plane-wave PAW DFT in VASP 6.6.1, as the difference of total energies with and without a core hole, corrected on a surface for the hole's periodic images. Each functional takes the same structure, which r²SCAN+rVV10 in our DFT code relaxed, mostly from a learned potential's proposal. Each element's binding energies are tied to one measured line, so the functionals' agreement on their size shows little, and it's their changes between members that test them. The runs have a frozen core, and on our test molecules r²SCAN's 2p shifts of Al, Si, P and S were on average 6 to 7% larger than all-electron PySCF's, by up to 0.6 eV, and some metals' were off by as large a share or more. A small shift whose initial- and final-state parts nearly cancel can be off by a larger one. A member with unlike atoms of an element gives the sort that its note names. Unless the quantity names an element, that atom can be of another element from one member to the next, as the one that binds comes first. Outside metals each face has its own zero, its vacuum level, so a change of binding energy between faces includes that of their potentials, and spectra wouldn't show it as it stands. Members can differ in their site and coverage, and their own records have the known errors."], "members": [{"member": "amorphous SiO₂ with 4.1 Si–CH₃ per nm²", "note": "1s of F in CF3COOH (which has no bond to the surface), bonded to C; counted from free CF3COOH's F bonded to C; its sort is unchecked against measurements", "r²SCAN": -1.15, "HSE06": -1.19, "PBEsol": -1.22}, {"member": "amorphous SiO₂ with 4.1 OH per nm²", "note": "1s of F in CF3COOH (which has no bond to the surface), bonded to C; counted from free CF3COOH's F bonded to C; its sort is unchecked against measurements", "r²SCAN": -0.78, "HSE06": -0.79, "PBEsol": -0.84}, {"member": "dried amorphous SiO₂, with strained, exposed Si and 1.4 free OH per nm²", "note": "1s of F in CF3COOH, bonded to C; counted from free CF3COOH's F bonded to C; its sort is unchecked against measurements", "r²SCAN": 0.75, "HSE06": 0.8, "PBEsol": 0.67}], "agreement": {"margin": 0.1, "all methods": {"on_each_member's_sign": {"agree": 3, "disagree": 0}, "on_each_pair's_order": {"agree": 3, "disagree": 0}}, "HSE06 against r²SCAN": {"on_each_member's_sign": {"agree": 3, "disagree": 0}, "on_each_pair's_order": {"agree": 3, "disagree": 0}, "mean_difference": 0.0, "mean_absolute_difference_as_percent_of_the_mean_size": 3.7, "mean_absolute_difference_in_changes_between_members_as_percent_of_their_mean_size": 4.7}, "PBEsol against r²SCAN": {"on_each_member's_sign": {"agree": 3, "disagree": 0}, "on_each_pair's_order": {"agree": 3, "disagree": 0}, "mean_difference": -0.07, "mean_absolute_difference_as_percent_of_the_mean_size": 7.8, "mean_absolute_difference_in_changes_between_members_as_percent_of_their_mean_size": 1.1}}}, {"quantity": "O 1s binding energy from the clean face's vacuum level, in eV", "methods_and_checks": ["Plane-wave PAW DFT in VASP 6.6.1, as the difference of total energies with and without a core hole, corrected on a surface for the hole's periodic images. Each functional takes the same structure, which r²SCAN+rVV10 in our DFT code relaxed, mostly from a learned potential's proposal. Each element's binding energies are tied to one measured line, so the functionals' agreement on their size shows little, and it's their changes between members that test them. The runs have a frozen core, and on our test molecules r²SCAN's 2p shifts of Al, Si, P and S were on average 6 to 7% larger than all-electron PySCF's, by up to 0.6 eV, and some metals' were off by as large a share or more. A small shift whose initial- and final-state parts nearly cancel can be off by a larger one. A member with unlike atoms of an element gives the sort that its note names. Unless the quantity names an element, that atom can be of another element from one member to the next, as the one that binds comes first. Outside metals each face has its own zero, its vacuum level, so a change of binding energy between faces includes that of their potentials, and spectra wouldn't show it as it stands. Members can differ in their site and coverage, and their own records have the known errors."], "members": [{"member": "amorphous SiO₂ with 4.1 Si–CH₃ per nm²", "note": "1s of O in CF3COOH (which has no bond to the surface), bonded to C; its sort is unchecked against measurements", "r²SCAN": 537.76, "HSE06": 537.76, "PBEsol": 537.71}, {"member": "amorphous SiO₂ with 4.1 OH per nm²", "note": "1s of O in CF3COOH (which has no bond to the surface), bonded to H and C; its sort is unchecked against measurements", "r²SCAN": 540.12, "HSE06": 540.13, "PBEsol": 540.0}, {"member": "dried amorphous SiO₂, with strained, exposed Si and 1.4 free OH per nm²", "note": "1s of O in CF3COOH, bonded to C, and to Si of the surface; its sort is unchecked against measurements", "r²SCAN": 540.49, "HSE06": 540.51, "PBEsol": 540.43}]}, {"quantity": "shift from free CF3COOH's O bonded to C, in eV", "methods_and_checks": ["Plane-wave PAW DFT in VASP 6.6.1, as the difference of total energies with and without a core hole, corrected on a surface for the hole's periodic images. Each functional takes the same structure, which r²SCAN+rVV10 in our DFT code relaxed, mostly from a learned potential's proposal. Each element's binding energies are tied to one measured line, so the functionals' agreement on their size shows little, and it's their changes between members that test them. The runs have a frozen core, and on our test molecules r²SCAN's 2p shifts of Al, Si, P and S were on average 6 to 7% larger than all-electron PySCF's, by up to 0.6 eV, and some metals' were off by as large a share or more. A small shift whose initial- and final-state parts nearly cancel can be off by a larger one. A member with unlike atoms of an element gives the sort that its note names. Unless the quantity names an element, that atom can be of another element from one member to the next, as the one that binds comes first. Outside metals each face has its own zero, its vacuum level, so a change of binding energy between faces includes that of their potentials, and spectra wouldn't show it as it stands. Members can differ in their site and coverage, and their own records have the known errors."], "members": [{"member": "amorphous SiO₂ with 4.1 Si–CH₃ per nm²", "note": "1s of O in CF3COOH (which has no bond to the surface), bonded to C; counted from free CF3COOH's O bonded to C; its sort is unchecked against measurements", "r²SCAN": -1.71, "HSE06": -1.74, "PBEsol": -1.77}, {"member": "amorphous SiO₂ with 4.1 OH per nm²", "note": "1s of O in CF3COOH (which has no bond to the surface), bonded to C; counted from free CF3COOH's O bonded to C; its sort is unchecked against measurements", "HSE06": -0.71, "PBEsol": -0.75}, {"member": "dried amorphous SiO₂, with strained, exposed Si and 1.4 free OH per nm²", "note": "1s of O in CF3COOH, bonded to C, and to Si of the surface; counted from free CF3COOH's O bonded to C; its sort is unchecked against measurements", "r²SCAN": 1.02, "HSE06": 1.01, "PBEsol": 0.95}]}, {"quantity": "C 1s binding energy from the clean face's vacuum level, in eV", "methods_and_checks": ["Plane-wave PAW DFT in VASP 6.6.1, as the difference of total energies with and without a core hole, corrected on a surface for the hole's periodic images. Each functional takes the same structure, which r²SCAN+rVV10 in our DFT code relaxed, mostly from a learned potential's proposal. Each element's binding energies are tied to one measured line, so the functionals' agreement on their size shows little, and it's their changes between members that test them. The runs have a frozen core, and on our test molecules r²SCAN's 2p shifts of Al, Si, P and S were on average 6 to 7% larger than all-electron PySCF's, by up to 0.6 eV, and some metals' were off by as large a share or more. A small shift whose initial- and final-state parts nearly cancel can be off by a larger one. A member with unlike atoms of an element gives the sort that its note names. Unless the quantity names an element, that atom can be of another element from one member to the next, as the one that binds comes first. Outside metals each face has its own zero, its vacuum level, so a change of binding energy between faces includes that of their potentials, and spectra wouldn't show it as it stands. Members can differ in their site and coverage, and their own records have the known errors."], "members": [{"member": "amorphous SiO₂ with 4.1 Si–CH₃ per nm²", "note": "1s of C in CF3COOH (which has no bond to the surface), bonded to 2 O and C; its own record has a doubt; its sort is unchecked against measurements. Its energy was slow to settle, probably as electrons drifted into a level that the hole pulls down, so every functional's value may include some or all of that transfer.", "r²SCAN": 294.78, "HSE06": 295.03, "PBEsol": 294.54}, {"member": "amorphous SiO₂ with 4.1 OH per nm²", "note": "1s of C in CF3COOH (which has no bond to the surface), bonded to 3 F and C; its sort is unchecked against measurements", "r²SCAN": 298.27, "HSE06": 298.52, "PBEsol": 297.99}]}, {"quantity": "shift from free CF3COOH's C bonded to 2 O and C, in eV", "methods_and_checks": ["Plane-wave PAW DFT in VASP 6.6.1, as the difference of total energies with and without a core hole, corrected on a surface for the hole's periodic images. Each functional takes the same structure, which r²SCAN+rVV10 in our DFT code relaxed, mostly from a learned potential's proposal. Each element's binding energies are tied to one measured line, so the functionals' agreement on their size shows little, and it's their changes between members that test them. The runs have a frozen core, and on our test molecules r²SCAN's 2p shifts of Al, Si, P and S were on average 6 to 7% larger than all-electron PySCF's, by up to 0.6 eV, and some metals' were off by as large a share or more. A small shift whose initial- and final-state parts nearly cancel can be off by a larger one. A member with unlike atoms of an element gives the sort that its note names. Unless the quantity names an element, that atom can be of another element from one member to the next, as the one that binds comes first. Outside metals each face has its own zero, its vacuum level, so a change of binding energy between faces includes that of their potentials, and spectra wouldn't show it as it stands. Members can differ in their site and coverage, and their own records have the known errors."], "members": [{"member": "amorphous SiO₂ with 4.1 Si–CH₃ per nm²", "note": "1s of C in CF3COOH (which has no bond to the surface), bonded to 2 O and C; counted from free CF3COOH's C bonded to 2 O and C; its own record has a doubt; its sort is unchecked against measurements. Its energy was slow to settle, probably as electrons drifted into a level that the hole pulls down, so every functional's value may include some or all of that transfer.", "r²SCAN": -1.62, "HSE06": -1.62, "PBEsol": -1.7}, {"member": "amorphous SiO₂ with 4.1 OH per nm²", "note": "1s of C in CF3COOH (which has no bond to the surface), bonded to 2 O and C; counted from free CF3COOH's C bonded to 2 O and C; its sort is unchecked against measurements", "r²SCAN": -0.68, "HSE06": -0.66, "PBEsol": -0.75}], "agreement": {"margin": 0.1, "all methods": {"on_each_member's_sign": {"agree": 2, "disagree": 0}, "on_each_pair's_order": {"agree": 1, "disagree": 0}}, "HSE06 against r²SCAN": {"on_each_member's_sign": {"agree": 2, "disagree": 0}, "on_each_pair's_order": {"agree": 1, "disagree": 0}, "mean_difference": 0.01, "mean_absolute_difference_as_percent_of_the_mean_size": 0.9, "mean_absolute_difference_in_changes_between_members_as_percent_of_their_mean_size": 2.1}, "PBEsol against r²SCAN": {"on_each_member's_sign": {"agree": 2, "disagree": 0}, "on_each_pair's_order": {"agree": 1, "disagree": 0}, "mean_difference": -0.075, "mean_absolute_difference_as_percent_of_the_mean_size": 6.5, "mean_absolute_difference_in_changes_between_members_as_percent_of_their_mean_size": 1.1}}}, {"quantity": "shift from free CF3COOH's O bonded to H and C, in eV", "methods_and_checks": ["Plane-wave PAW DFT in VASP 6.6.1, as the difference of total energies with and without a core hole, corrected on a surface for the hole's periodic images. Each functional takes the same structure, which r²SCAN+rVV10 in our DFT code relaxed, mostly from a learned potential's proposal. Each element's binding energies are tied to one measured line, so the functionals' agreement on their size shows little, and it's their changes between members that test them. The runs have a frozen core, and on our test molecules r²SCAN's 2p shifts of Al, Si, P and S were on average 6 to 7% larger than all-electron PySCF's, by up to 0.6 eV, and some metals' were off by as large a share or more. A small shift whose initial- and final-state parts nearly cancel can be off by a larger one. A member with unlike atoms of an element gives the sort that its note names. Unless the quantity names an element, that atom can be of another element from one member to the next, as the one that binds comes first. Outside metals each face has its own zero, its vacuum level, so a change of binding energy between faces includes that of their potentials, and spectra wouldn't show it as it stands. Members can differ in their site and coverage, and their own records have the known errors."], "members": [{"member": "amorphous SiO₂ with 4.1 Si–CH₃ per nm²", "note": "1s of O in CF3COOH (which has no bond to the surface), bonded to H and C; counted from free CF3COOH's O bonded to H and C; its sort is unchecked against measurements", "r²SCAN": -2.12, "HSE06": -2.14, "PBEsol": -2.19}, {"member": "amorphous SiO₂ with 4.1 OH per nm²", "note": "1s of O in CF3COOH (which has no bond to the surface), bonded to H and C; counted from free CF3COOH's O bonded to H and C; its sort is unchecked against measurements", "r²SCAN": -1.25, "HSE06": -1.25, "PBEsol": -1.32}, {"member": "dried amorphous SiO₂, with strained, exposed Si and 1.4 free OH per nm²", "note": "1s of O in CF3COOH, bonded to H and C; counted from free CF3COOH's O bonded to H and C; its own record has a doubt; its sort is unchecked against measurements. Its energy was slow to settle, probably as electrons drifted into a level that the hole pulls down, so every functional's value may include some or all of that transfer.", "HSE06": -0.21, "PBEsol": -0.35}]}, {"quantity": "shift from free CF3COOH's C bonded to 3 F and C, in eV", "methods_and_checks": ["Plane-wave PAW DFT in VASP 6.6.1, as the difference of total energies with and without a core hole, corrected on a surface for the hole's periodic images. Each functional takes the same structure, which r²SCAN+rVV10 in our DFT code relaxed, mostly from a learned potential's proposal. Each element's binding energies are tied to one measured line, so the functionals' agreement on their size shows little, and it's their changes between members that test them. The runs have a frozen core, and on our test molecules r²SCAN's 2p shifts of Al, Si, P and S were on average 6 to 7% larger than all-electron PySCF's, by up to 0.6 eV, and some metals' were off by as large a share or more. A small shift whose initial- and final-state parts nearly cancel can be off by a larger one. A member with unlike atoms of an element gives the sort that its note names. Unless the quantity names an element, that atom can be of another element from one member to the next, as the one that binds comes first. Outside metals each face has its own zero, its vacuum level, so a change of binding energy between faces includes that of their potentials, and spectra wouldn't show it as it stands. Members can differ in their site and coverage, and their own records have the known errors."], "members": [{"member": "amorphous SiO₂ with 4.1 Si–CH₃ per nm²", "note": "1s of C in CF3COOH (which has no bond to the surface), bonded to 3 F and C; counted from free CF3COOH's C bonded to 3 F and C; its sort is unchecked against measurements", "r²SCAN": -1.32, "HSE06": -1.32, "PBEsol": -1.39}, {"member": "amorphous SiO₂ with 4.1 OH per nm²", "note": "1s of C in CF3COOH (which has no bond to the surface), bonded to 3 F and C; counted from free CF3COOH's C bonded to 3 F and C; its sort is unchecked against measurements", "r²SCAN": -0.87, "HSE06": -0.86, "PBEsol": -0.93}, {"member": "dried amorphous SiO₂, with strained, exposed Si and 1.4 free OH per nm²", "note": "1s of C in CF3COOH, bonded to 3 F and C; counted from free CF3COOH's C bonded to 3 F and C; its own record has a doubt; its sort is unchecked against measurements. Its energy was slow to settle, probably as electrons drifted into a level that the hole pulls down, so every functional's value may include some or all of that transfer.", "HSE06": 0.77, "PBEsol": 0.6}]}]}